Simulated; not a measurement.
{"material": "amorphous SiO₂/largely crystalline HfO₂ with an oxide layer of 75% Pb and 25% Sr", "family": "dipole layers between amorphous silica and largely crystalline hafnia", "design": {"dopant": "Pb", "codopant": "Sr", "share": 25}, "added_cations_1e14_per_cm2": {"Pb": 5.44, "Sr": 1.81}, "method": "Learned potentials made this structure. NEP89 quenched the two films, and PET-MAD relaxed them, and then, with every mass set to 25 u, melted the middle of the stack at 5000 K, held it at 3200 K for 4.5 ps, cooled it to 1400 K in 9 ps and then to 100 K, and relaxed it. r²SCAN at 500 eV (PAW, Γ point, dipole correction) then relaxed it for up to 12 steps, towards 0.12 eV/Å. Atoms tagged 0 stayed where the potentials put them, and those tagged 2 moved as one body. The undoped stacks' and crystalline oxides' values were calculated beforehand in the DFT code, with the same PAW files. A threshold shift is the vacuum step of a blank, which is the same stack with a layer of HfO₂, less this stack's.", "check_against_measurements": "This method missed its check: for six elements, differences between mean shifts were 0.32 V off, where 0.25 was allowed and predicting no change gives 0.44. That supports a large change's direction, and not its size. The other quantities are unchecked. No measured shift was compared for Pb. Measured with Sr alone, in other stacks: the most negative of five caps of unknown dose (Kirsch et al., Applied Physics Letters, 2008), whose shifts were 0.25 to 0.6 V in size (Sivasubramani et al., VLSI Symposium 2007).", "limits": "There is no silicon channel, gate metal or fixed charge, and the layer was put at the interface by hand. The potentials have no explicit long-range electrostatics. PET-MAD's energies favour large dipoles more than r²SCAN's do, so it probably exaggerates differences between layers. The slab's free faces can set its gap. The melt's height is fixed by an assumed volume for each oxide, which the added thickness mostly repeats.", "note": "This is one small glass. Its step scatters from glass to glass by 0.6 to 1.2 V, depending on the layer, so only the mean of many is a prediction. A state's shares are as the DFT code divides it among the atoms, and another division would give other shares.", "zero_of_the_shifts": "The blank only adds HfO₂ to HfO₂, which should shift nothing, yet its vacuum step lies 0.26 ± 0.05 V from that of the stack with no layer, for an unknown cause. So the zero of these shifts is unsure by about that much, and those from the blank were mostly more negative than the measured ones.", "threshold_shift_of_all_cells_V": {"mean": -1.01, "standard_error": 0.082, "cells": 128, "mean_from_the_stack_with_no_layer": -0.745}, "r2SCAN": {"vacuum_step_hafnia_less_silica_eV": -1.235, "slab_gap_eV": 3.23, "highest_filled_state_shares": {"O": 0.76, "Si": 0.0, "Hf": 0.03, "Pb": 0.21, "Sr": 0.0}, "lowest_empty_state_shares": {"O": 0.34, "Si": 0.01, "Hf": 0.02, "Pb": 0.58, "Sr": 0.05}, "threshold_shift_V": -0.764, "largest_force_left_eV_per_angstrom": 0.115, "dopants": {"Pb": {"effective_coordination_number": 2.8, "oxygen_bond_angstrom": 2.274, "share_of_its_oxygens_on_Si": 0.27, "share_of_its_oxygens_on_Hf": 0.67}, "Sr": {"effective_coordination_number": 4.43, "oxygen_bond_angstrom": 2.489, "share_of_its_oxygens_on_Si": 0.1, "share_of_its_oxygens_on_Hf": 0.9}}, "Si_O_Si_bridges": 47, "oxygens_on_one_Si": 3, "O_O_bonds": 0}, "HSE06_on_that_structure": {"vacuum_step_hafnia_less_silica_eV": -1.343, "slab_gap_eV": 3.974}, "structure_from_the_learned_potentials": {"cell_angstrom": [10.5, 10.5, 30.0], "elements": "O O O O Si O O Si O O O Si O O Si O O Si O O O O O O O O O O Si O Si O Si O O Si O Si O O O O Si O Si O O Si O O Si Si Si O O Si O O O O O Si Si O Si Si O Si Si Si O O O O O O O O O O O Hf Hf O Hf Hf O O O O O O O O O O O O O Hf O Hf O Hf O O O Hf O O O O Hf O O O O O Hf O Hf O Hf Hf Hf Hf Hf Hf Hf Hf O O O Hf Hf O O Hf O O O Hf O Hf Pb O O O O Pb Sr O Pb Pb Pb Sr O O Pb O", "tags": "1011110101001111001100110100100110001000100101010101011100000001010010011121111122212121112221212222221212111222111122121121111121221222222211121111111111111111", "positions_angstrom": [[1.191, 2.037, 9.968], [8.316, 8.392, 5.662], [5.159, 4.197, 11.736], [1.871, 0.76, 12.136], [1.537, 2.266, 11.517], [8.302, 4.118, 12.034], [6.318, 6.711, 5.483], [4.149, 3.536, 10.63], [1.421, 1.264, 5.737], [6.512, 0.57, 10.485], [6.534, 1.057, 6.162], [5.37, 5.598, 6.175], [4.395, 9.622, 10.569], [4.118, 4.737, 9.556], [8.918, 8.928, 11.669], [0.213, 2.936, 12.168], [9.181, 1.003, 5.803], [1.27, 0.757, 9.034], [7.835, 9.908, 12.462], [8.633, 1.588, 11.494], [0.269, 9.429, 5.938], [5.67, 9.144, 5.97], [8.868, 7.525, 12.355], [3.453, 7.372, 9.521], [2.613, 5.385, 7.778], [6.902, 6.146, 12.254], [7.86, 4.992, 8.339], [8.038, 2.604, 7.52], [5.389, 5.687, 12.504], [3.978, 0.631, 5.938], [2.709, 4.539, 6.394], [9.148, 5.943, 10.499], [3.769, 8.131, 10.946], [3.137, 3.019, 6.691], [5.168, 0.045, 8.235], [8.206, 8.943, 8.562], [1.333, 9.907, 9.881], [0.126, 0.5, 6.321], [1.202, 4.577, 5.802], [2.591, 0.856, 8.107], [2.782, 3.296, 11.538], [9.595, 8.329, 7.984], [6.825, 8.054, 6.244], [4.536, 7.002, 11.852], [2.78, 1.459, 6.606], [4.453, 1.995, 10.079], [8.992, 4.563, 6.0], [8.532, 5.851, 12.11], [10.44, 6.802, 6.009], [6.376, 1.492, 13.058], [10.389, 5.257, 6.482], [1.397, 9.798, 11.493], [3.793, 6.082, 8.619], [10.394, 9.541, 11.982], [9.485, 3.466, 9.808], [7.243, 0.867, 11.895], [3.939, 5.173, 5.506], [8.042, 10.459, 7.997], [7.034, 8.044, 7.873], [0.086, 0.824, 7.933], [4.993, 6.322, 7.576], [9.786, 8.22, 6.368], [7.77, 4.099, 6.99], [8.383, 8.95, 10.148], [9.235, 4.966, 9.209], [5.06, 0.445, 9.81], [6.305, 4.276, 6.331], [5.329, 0.082, 6.612], [9.26, 3.059, 11.34], [7.97, 1.132, 6.885], [10.423, 5.112, 8.117], [2.425, 8.581, 11.798], [0.243, 1.772, 15.544], [8.124, 6.502, 16.686], [5.761, 7.015, 24.463], [8.932, 8.518, 15.124], [7.032, 2.926, 20.022], [9.813, 3.37, 20.905], [7.629, 3.41, 17.027], [5.045, 5.318, 14.031], [8.523, 1.763, 22.7], [1.803, 8.76, 24.089], [4.39, 0.011, 22.99], [0.11, 8.514, 18.451], [9.637, 3.513, 22.99], [6.537, 4.818, 20.467], [5.801, 5.258, 22.507], [0.911, 7.148, 15.964], [9.936, 4.642, 16.002], [9.796, 7.136, 20.93], [8.202, 7.009, 24.515], [2.951, 0.011, 24.513], [3.274, 5.262, 22.701], [2.98, 8.615, 18.074], [0.51, 7.013, 24.461], [8.327, 5.299, 19.646], [5.761, 3.511, 24.464], [0.553, 8.759, 22.504], [2.951, 3.511, 24.517], [1.802, 5.261, 24.089], [8.202, 0.01, 24.513], [7.055, 8.76, 24.09], [9.729, 10.435, 20.816], [1.803, 1.759, 24.089], [1.846, 4.129, 20.334], [0.551, 5.262, 22.503], [8.228, 0.933, 18.169], [0.532, 8.795, 20.359], [4.517, 6.82, 20.899], [3.274, 1.762, 22.7], [8.525, 8.76, 22.7], [8.522, 5.262, 22.699], [9.662, 6.636, 15.21], [6.941, 0.005, 15.941], [9.383, 5.584, 13.551], [2.37, 0.721, 17.092], [8.202, 3.512, 24.516], [5.801, 1.753, 22.507], [1.627, 7.12, 17.836], [0.551, 1.752, 22.505], [3.459, 5.442, 19.902], [7.043, 0.466, 20.561], [7.054, 1.759, 24.091], [3.248, 10.49, 18.71], [5.327, 1.718, 20.324], [0.043, 5.324, 20.34], [8.669, 1.523, 19.968], [1.399, 2.107, 20.466], [4.388, 3.512, 22.993], [8.753, 4.923, 17.651], [2.951, 7.01, 24.514], [5.802, 8.759, 22.506], [3.222, 1.925, 19.621], [9.64, 0.012, 22.988], [7.054, 5.261, 24.091], [3.274, 8.761, 22.7], [0.511, 3.513, 24.459], [4.389, 7.013, 22.99], [5.761, 0.012, 24.462], [0.51, 0.011, 24.461], [0.143, 5.477, 18.356], [6.583, 1.578, 17.027], [5.464, 5.239, 18.951], [9.639, 7.012, 22.988], [1.412, 2.876, 17.133], [1.73, 6.839, 20.03], [1.785, 10.382, 20.134], [5.271, 2.707, 15.966], [3.081, 5.694, 17.942], [1.169, 10.324, 15.463], [8.493, 9.106, 17.446], [0.2, 2.019, 18.94], [6.886, 8.926, 14.39], [6.149, 8.912, 20.323], [4.637, 2.667, 13.873], [5.191, 5.072, 16.536], [5.257, 0.87, 18.399], [4.664, 3.688, 20.894], [9.076, 3.084, 14.682], [4.488, 10.374, 20.793]]}, "structure_after_r2SCAN": {"cell_angstrom": [10.5, 10.5, 30.0], "elements": "O O O O Si O O Si O O O Si O O Si O O Si O O O O O O O O O O Si O Si O Si O O Si O Si O O O O Si O Si O O Si O O Si Si Si O O Si O O O O O Si Si O Si Si O Si Si Si O O O O O O O O O O O Hf Hf O Hf Hf O O O O O O O O O O O O O Hf O Hf O Hf O O O Hf O O O O Hf O O O O O Hf O Hf O Hf Hf Hf Hf Hf Hf Hf Hf O O O Hf Hf O O Hf O O O Hf O Hf Pb O O O O Pb Sr O Pb Pb Pb Sr O O Pb O", "tags": "1011110101001111001100110100100110001000100101010101011100000001010010011121111122212121112221212222221212111222111122121121111121221222222211121111111111111111", "positions_angstrom": [[1.195, 2.035, 9.967], [8.316, 8.392, 5.662], [5.2, 4.188, 11.698], [1.889, 0.758, 12.126], [1.563, 2.267, 11.509], [8.361, 4.137, 12.075], [6.318, 6.711, 5.483], [4.172, 3.533, 10.614], [1.421, 1.264, 5.737], [6.522, 0.59, 10.495], [6.534, 1.057, 6.162], [5.37, 5.598, 6.175], [4.424, 9.613, 10.566], [4.124, 4.735, 9.544], [8.92, 8.954, 11.661], [0.25, 2.943, 12.167], [9.181, 1.003, 5.803], [1.27, 0.757, 9.034], [7.858, 9.944, 12.463], [8.654, 1.609, 11.488], [0.269, 9.429, 5.938], [5.67, 9.144, 5.97], [8.812, 7.555, 12.336], [3.454, 7.372, 9.521], [2.613, 5.385, 7.778], [6.923, 6.105, 12.344], [7.86, 4.992, 8.339], [8.038, 2.604, 7.52], [5.397, 5.662, 12.499], [3.978, 0.631, 5.938], [2.709, 4.539, 6.394], [9.134, 5.95, 10.497], [3.794, 8.124, 10.943], [3.137, 3.019, 6.691], [5.168, 0.045, 8.235], [8.206, 8.943, 8.562], [1.351, 9.907, 9.878], [0.126, 0.5, 6.321], [1.202, 4.577, 5.802], [2.591, 0.856, 8.107], [2.807, 3.296, 11.524], [9.595, 8.329, 7.984], [6.825, 8.054, 6.244], [4.57, 6.991, 11.836], [2.78, 1.459, 6.606], [4.461, 1.991, 10.061], [8.992, 4.563, 6.0], [8.561, 5.864, 12.134], [10.44, 6.802, 6.009], [6.411, 1.534, 13.066], [10.389, 5.257, 6.482], [1.418, 9.792, 11.488], [3.793, 6.082, 8.619], [10.411, 9.532, 11.967], [9.496, 3.479, 9.82], [7.263, 0.9, 11.9], [3.939, 5.173, 5.506], [8.042, 10.459, 7.997], [7.034, 8.044, 7.873], [0.086, 0.824, 7.933], [4.993, 6.322, 7.576], [9.786, 8.22, 6.368], [7.77, 4.099, 6.99], [8.385, 8.979, 10.143], [9.235, 4.966, 9.209], [5.077, 0.446, 9.811], [6.305, 4.276, 6.331], [5.329, 0.082, 6.612], [9.294, 3.074, 11.357], [7.97, 1.132, 6.885], [10.423, 5.112, 8.117], [2.452, 8.581, 11.797], [0.298, 1.762, 15.539], [8.294, 6.668, 16.674], [5.877, 6.951, 24.465], [9.18, 8.63, 15.079], [7.116, 2.91, 20.069], [9.88, 3.31, 20.898], [7.637, 3.543, 16.958], [4.985, 5.256, 14.003], [8.639, 1.7, 22.703], [1.919, 8.696, 24.091], [4.506, -0.052, 22.992], [0.239, 8.456, 18.475], [9.753, 3.45, 22.992], [6.576, 4.822, 20.443], [5.918, 5.194, 22.509], [1.075, 7.158, 15.948], [10.004, 4.699, 15.997], [9.914, 7.08, 20.932], [8.319, 6.946, 24.517], [3.067, -0.053, 24.516], [3.39, 5.198, 22.704], [3.128, 8.555, 18.081], [0.626, 6.949, 24.463], [8.387, 5.27, 19.629], [5.877, 3.447, 24.467], [0.669, 8.696, 22.506], [3.067, 3.447, 24.519], [1.919, 5.197, 24.091], [8.318, -0.053, 24.516], [7.171, 8.696, 24.093], [9.851, 10.398, 20.81], [1.919, 1.695, 24.092], [1.918, 4.05, 20.326], [0.667, 5.198, 22.505], [8.317, 1.088, 18.165], [0.647, 8.747, 20.377], [4.686, 6.687, 20.892], [3.39, 1.699, 22.703], [8.641, 8.697, 22.702], [8.639, 5.198, 22.701], [9.82, 6.698, 15.192], [7.113, 0.127, 15.89], [9.495, 5.654, 13.528], [2.412, 0.64, 17.082], [8.318, 3.449, 24.519], [5.917, 1.689, 22.509], [1.743, 7.086, 17.84], [0.667, 1.688, 22.507], [3.524, 5.365, 19.899], [7.162, 0.428, 20.527], [7.17, 1.696, 24.093], [3.369, 10.442, 18.68], [5.435, 1.677, 20.314], [0.122, 5.26, 20.328], [8.772, 1.548, 20.003], [1.521, 2.006, 20.472], [4.504, 3.449, 22.996], [8.8, 5.029, 17.616], [3.067, 6.947, 24.517], [5.918, 8.695, 22.509], [3.328, 1.875, 19.597], [9.756, -0.052, 22.99], [7.17, 5.197, 24.094], [3.39, 8.697, 22.702], [0.627, 3.449, 24.461], [4.505, 6.949, 22.992], [5.877, -0.052, 24.465], [0.626, -0.052, 24.463], [0.218, 5.458, 18.356], [6.671, 1.648, 17.009], [5.514, 5.14, 18.898], [9.756, 6.948, 22.99], [1.494, 2.825, 17.165], [1.851, 6.775, 20.034], [1.922, 10.317, 20.131], [5.268, 2.699, 15.97], [3.121, 5.605, 17.935], [1.3, 10.374, 15.317], [8.767, 9.306, 17.391], [0.325, 1.929, 18.952], [7.069, 8.95, 14.446], [6.304, 8.866, 20.32], [4.653, 2.659, 13.878], [5.164, 5.056, 16.509], [5.361, 0.861, 18.364], [4.744, 3.638, 20.896], [9.138, 3.122, 14.704], [4.612, 10.323, 20.782]]}, "run_times": ["melt and quench of 2 cells with the learned potential PET-MAD, 64 runs (160 atoms): 2,044 to 4,398 s each on 4 vCPUs (AMD EPYC, Intel Xeon).", "r²SCAN relaxation, 128 runs (160 atoms): 132 to 1,260 s each on 16 vCPUs (AMD EPYC, Intel Xeon).", "HSE06 single point, 4 runs (160 atoms): 402 to 963 s each on 16 vCPUs (AMD EPYC, Intel Xeon)."]}